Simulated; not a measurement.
{"series": "Guests making the same hops into vacancies of amorphous TaB₂, in which only the guest changes", "guest": "Ta", "host": "amorphous TaB₂", "what": "One Ta atom on a site of Ta, hopping into a vacancy of that site's element beside it. A real glass needn't diffuse by vacancies, which can close up, above all when it's warm.", "method": "Plane-wave PAW DFT in our DFT code, in neutral cells at the host's own lattice, with a Gaussian smearing of 0.1 eV and no vibrational terms. r²SCAN relaxed the atoms to about 0.025 eV/Å, and ran climbing-image elastic bands to 0.06, at the one k-point (¼, ¼, ¼) and without the program's default test that a top has only one unstable direction. Its energies are single points with a search for lower electronic states, on a shifted 2×2×2 mesh, with a smooth cutoff centred on 510 eV, and are extrapolated to no smearing. PBEsol and RPBE have the same structures, scaled to the host's volume in that functional, with no relaxation or search of their own, so a very low barrier can come out negative. They start from r²SCAN's state, or for a foreign guest from V to Ni afresh, with a moment on it.", "search": "The learned potential PET-MAD-S 1.6 tried 24 random vacancies, each with up to three of its nearest like atoms. 24 stayed open at both ends of a hop with a barrier, and each took its easiest such hop. r²SCAN ran 12 of them for the host's own atom, and these are among those that it confirmed. So they aren't a fair sample of all its sites, and probably favour that atom over a guest. A guest starts from that atom's band. The potential also relaxed three bowed paths for it, and r²SCAN ran the lowest that went another way, if that was about as low. Other neighbours' hops, and the vacancy's way back round the guest, weren't tried.", "definitions": "The substitution energy is that of exchanging a host atom for the guest, with both elements as reservoirs. It and the binding count from any lower state to which the host relaxed once its atom was put back (host_settled_by_eV). A vacancy's formation energy is against its own element too. The binding is positive where the guest makes the vacancy cheaper to form. The barrier is the path's top over its start. The activation over the host's own atom is the guest's barrier, less that atom's on the same hop and less the binding. An element's reference is its crystal, relaxed in each functional: body-centred cubic Ta. A rate is (kT/h) exp(−barrier/kT), with that prefactor assumed, for a guest that is already at the start. It ignores the hop back, and so is no rate of diffusion. Neighbours lie within 0.45 Å of the sum of the two covalent radii. Charges and volumes are Bader's, and are null where the program warned of unstable basins at or beside the guest, and for Be, whose charges proved erratic. Moments are Hirshfeld's, and in a host that is otherwise no magnet a small one on the cell alone may be an artefact. atoms_near lists those within 3.6 Å of the guest, by their x, y and z from it in Å. band is at the one k-point, and gives each image's distance of the guest from its start in Å, and its energy in eV. Of the other bands, an unfinished one was usually stopped as too high, so its top is no saddle, and one to no well ends under 0.05 eV below its top. band's_warnings are the program's own codes. estimated_change_at_a_relaxed_volume_eV comes from the pressures and the bulk modulus, and isn't included in any value.", "lab_check": "This sort of host hasn't been checked. In metallic glasses, changes between guests in the main method's mean activation over the host's own atom missed those in measured activation energies of diffusion by 105% of their size.", "known_errors": "Sites differ, and one guest's barriers in one host scatter by a median 60% of their mean. A missed path leaves a barrier too high. Twice as many bowed paths from another seed moved 48 barriers by a mean of 0.000 eV (0.0% of their mean size). Going from the one k-point to the mesh moved 1309 barriers of voids and vacancies by a mean of 0.05 eV (5% of their mean size), and a 3×3×3 mesh then moved 16 voids' barriers by a mean of 0.02 eV (1% of their mean size). VASP's r²SCAN, on the same structures, differed from 23 barriers by a mean of 0.005 eV (0.5% of their mean size). The test of a top's order left 13 voids' barriers unchanged, 12 of them in metallic glasses. Three more, in trial cells of nitrides, gave no comparison, as the repeat found a lower start. No larger cell was tried.", "the_host": {"cells": "3 periodic cells with no surface, chosen from four or five for a low energy and no strong Bragg peak, though so small a cell can be partly ordered or demixed. Learned potentials quenched them from the melt (NEP89, under 1 GPa, at about 40 K/ps). The learned PET-MAD-S 1.6 annealed each briefly and kept whichever of 520 or more local disturbances, swaps of unlike atoms among them, lowered it, and r²SCAN relaxed it to about zero stress. Such a glass can still settle further, and a deposited film can be more porous, less pure or crystalline.", "atoms_in_a_cell": {"B": 80, "Ta": 40}, "in_r²SCAN_without_spin": {"density_g_cm3": 11.28, "one_cell's_rough_bulk_modulus_GPa": 250, "states_at_the_Fermi_level_per_eV_and_atom": 0.24, "mean_Bader_charges_e": {"B": -0.72, "Ta": 1.44}}}, "over_the_hops": {"on_Ta_sites": {"barrier_eV": {"count": 4, "mean": {"r²SCAN": 1.89, "PBEsol": 1.97, "RPBE": 1.83}, "r²SCAN's_range": [1.09, 2.4], "r²SCAN's_standard_error": 0.29, "methods'_agreement_beyond_0.05_eV": {"on_each_member's_sign": {"agree": 4, "disagree": 0}, "on_each_pair's_order": {"agree": 6, "disagree": 0}}}}}, "hops": [{"hop": 1, "cell": 1, "between_sites_of": "Ta", "barrier_eV": {"r²SCAN": 1.9, "PBEsol": 2.16, "RPBE": 1.85}, "end_over_start_eV": {"r²SCAN": 0.07, "PBEsol": 0.28, "RPBE": 0.1}, "vacancy's_formation_energy_with_no_guest_eV": {"r²SCAN": 2.58, "PBEsol": 2.84, "RPBE": 2.42}, "log10_of_the_hop's_rate_per_s": {"100 °C": {"r²SCAN": -12.7, "PBEsol": -16.3, "RPBE": -12.1, "spread": 4.2}, "400 °C": {"r²SCAN": -1.0, "PBEsol": -3.0, "RPBE": -0.7, "spread": 2.3}}, "in_r²SCAN": {"at_the_start": {"neighbours": {"B": {"count": 11, "shortest_Å": 2.3, "mean_Å": 2.59}, "Ta": {"count": 7, "shortest_Å": 2.94, "mean_Å": 3.14}}, "charge_e": 1.4, "volume_Å³": 13.6, "moment_μB": 0.0, "atoms_near": "B 1.86 -1.34 0.13; B 1.22 2.04 0.22; B 1.20 -1.22 1.71; B -1.43 -1.90 0.65; B -0.50 -1.39 1.98; B 1.14 -1.78 -1.36; B -0.28 2.29 1.09; B 0.04 0.71 -2.63; B -1.92 1.97 0.58; B -2.65 -1.16 -0.33; B 0.99 -0.71 -2.67; Ta -1.05 -1.92 -1.97; Ta -0.58 2.58 -1.31; Ta 0.31 0.64 2.97; Ta 2.85 0.52 1.05; Ta 2.16 1.46 -1.78; Ta -2.81 0.73 -1.56; Ta 0.45 -3.37 0.71"}, "at_the_top": {"neighbours": {"B": {"count": 8, "shortest_Å": 2.23, "mean_Å": 2.48}, "Ta": {"count": 5, "shortest_Å": 2.79, "mean_Å": 3.14}}, "charge_e": 1.25, "volume_Å³": 15.1, "moment_μB": 0.0, "atoms_near": "B -0.80 2.08 0.10; B -0.36 -2.30 0.15; B 0.86 2.14 0.53; B 0.57 -1.80 1.48; B -1.56 -1.61 -0.90; B -2.30 1.12 0.10; B 2.13 1.41 -0.34; Ta -1.73 0.35 -2.17; Ta 1.44 0.21 2.46; Ta 0.54 2.14 -1.89; B 2.25 -1.58 1.10; B -2.09 -2.46 0.49; Ta 0.09 -2.25 -2.48; B -2.03 2.54 -0.94; B -0.13 -1.54 3.04; B 2.91 -1.77 -0.42; B 1.21 0.31 -3.26"}, "moving_most_across_the_top": "the guest", "at_the_end": {"neighbours": {"B": {"count": 9, "shortest_Å": 2.31, "mean_Å": 2.39}, "Ta": {"count": 6, "shortest_Å": 3.0, "mean_Å": 3.21}}, "charge_e": 1.52, "volume_Å³": 13.2, "moment_μB": 0.0}, "jump_Å": 2.93, "neighbours_left_behind": 12, "other_atoms_that_moved_over_1_Å": [], "band": [[0.0, 0.0], [0.3, 0.35], [0.7, 1.27], [1.3, 1.79], [1.6, 1.68], [1.8, 1.7], [2.2, 1.49], [2.6, 0.45], [2.9, 0.01]], "moved_with_spin": false, "rise_in_the_cell's_pressure_from_start_to_top_GPa": 1.56, "estimated_change_at_a_relaxed_volume_eV": {"barrier": 0.03}}}, {"hop": 2, "cell": 1, "between_sites_of": "Ta", "barrier_eV": {"r²SCAN": 2.4, "PBEsol": 2.49, "RPBE": 2.32}, "end_over_start_eV": {"r²SCAN": -0.01, "PBEsol": 0.01, "RPBE": 0.03}, "vacancy's_formation_energy_with_no_guest_eV": {"r²SCAN": 2.21, "PBEsol": 2.64, "RPBE": 2.1}, "log10_of_the_hop's_rate_per_s": {"100 °C": {"r²SCAN": -19.5, "PBEsol": -20.7, "RPBE": -18.5, "spread": 2.2}, "400 °C": {"r²SCAN": -4.8, "PBEsol": -5.5, "RPBE": -4.2, "spread": 1.3}}, "in_r²SCAN": {"at_the_start": {"neighbours": {"B": {"count": 12, "shortest_Å": 2.25, "mean_Å": 2.5}, "Ta": {"count": 7, "shortest_Å": 3.01, "mean_Å": 3.34}}, "charge_e": 1.61, "volume_Å³": 12.5, "moment_μB": 0.0, "atoms_near": "B 0.95 1.96 0.59; B 1.38 -1.50 -1.07; B 0.10 2.23 -0.77; B 0.78 1.10 1.95; B -0.25 -2.14 -1.01; B -2.44 0.35 0.09; B 0.27 -0.36 2.44; B 0.74 1.29 -2.07; B 2.02 0.07 -1.72; B -2.19 -0.73 1.36; B -0.85 -1.63 2.01; B 2.35 1.02 1.07; Ta -1.79 1.61 -1.81; Ta 1.21 -2.44 1.42; Ta 0.09 -0.73 -3.00; B -1.49 -0.30 2.87; Ta -2.38 -1.53 -1.74; Ta 3.31 -0.84 0.06; B -2.93 1.95 0.31"}, "at_the_top": {"neighbours": {"B": {"count": 9, "shortest_Å": 2.13, "mean_Å": 2.32}, "Ta": {"count": 5, "shortest_Å": 2.93, "mean_Å": 3.33}}, "charge_e": 1.53, "volume_Å³": 13.2, "moment_μB": 0.0, "atoms_near": "B -1.89 -0.52 -0.83; B 1.88 0.25 1.08; B 1.97 1.08 -0.34; B -1.52 -1.60 0.53; B 1.18 -1.17 1.60; B -0.66 -1.08 1.98; B 1.01 1.39 -1.62; B -2.03 1.23 -0.47; B -0.03 -2.38 1.12; Ta -0.94 0.87 -2.63; Ta 0.38 0.75 2.88; Ta -2.53 0.27 1.84; B 1.53 2.77 -0.78; B -1.17 2.27 2.03; B 3.39 0.33 0.21; B 0.60 -2.85 -1.80; B 1.65 0.54 -2.97; B 2.19 -2.14 -1.86"}, "moving_most_across_the_top": "the guest", "at_the_end": {"neighbours": {"B": {"count": 10, "shortest_Å": 2.3, "mean_Å": 2.44}, "Ta": {"count": 7, "shortest_Å": 2.98, "mean_Å": 3.15}}, "charge_e": 1.52, "volume_Å³": 12.5, "moment_μB": 0.0}, "jump_Å": 2.79, "neighbours_left_behind": 14, "other_atoms_that_moved_over_1_Å": [], "band": [[0.0, 0.0], [0.3, 0.26], [0.6, 0.72], [1.0, 1.72], [1.4, 2.36], [1.8, 1.96], [2.1, 1.3], [2.4, 0.54], [2.6, 0.24], [2.8, 0.05]], "moved_with_spin": false, "rise_in_the_cell's_pressure_from_start_to_top_GPa": 1.11, "estimated_change_at_a_relaxed_volume_eV": {"barrier": 0.02}}}, {"hop": 3, "cell": 2, "between_sites_of": "Ta", "barrier_eV": {"r²SCAN": 2.2, "PBEsol": 2.27, "RPBE": 2.14}, "end_over_start_eV": {"r²SCAN": -0.36, "PBEsol": -0.39, "RPBE": -0.32}, "vacancy's_formation_energy_with_no_guest_eV": {"r²SCAN": 2.17, "PBEsol": 2.62, "RPBE": 2.06}, "log10_of_the_hop's_rate_per_s": {"100 °C": {"r²SCAN": -16.8, "PBEsol": -17.7, "RPBE": -16.1, "spread": 1.6}, "400 °C": {"r²SCAN": -3.3, "PBEsol": -3.8, "RPBE": -2.9, "spread": 0.9}}, "in_r²SCAN": {"at_the_start": {"neighbours": {"B": {"count": 10, "shortest_Å": 2.14, "mean_Å": 2.44}, "Ta": {"count": 7, "shortest_Å": 3.0, "mean_Å": 3.25}}, "charge_e": 1.5, "volume_Å³": 12.8, "moment_μB": 0.0, "atoms_near": "B -0.23 0.81 1.97; B -1.65 -0.53 -1.51; B 1.50 1.12 1.41; B 2.03 -0.19 -1.22; B -0.93 -0.91 2.03; B 2.38 -0.08 0.51; B 1.08 1.20 -1.87; B -0.05 -2.17 1.21; B -1.38 1.83 1.14; B 0.38 2.65 -0.96; Ta 0.50 -1.02 -2.77; Ta -2.14 -2.21 0.30; Ta 1.55 -0.90 2.54; Ta -1.18 1.68 -2.37; B -1.23 2.89 -0.26; Ta -2.95 0.35 1.54; B -1.48 -2.19 -2.06; B -3.00 0.55 -1.41; B 0.92 1.34 3.09; Ta 2.79 2.11 -0.45; Ta 0.42 3.24 1.46"}, "at_the_top": {"neighbours": {"B": {"count": 8, "shortest_Å": 2.1, "mean_Å": 2.5}, "Ta": {"count": 5, "shortest_Å": 2.63, "mean_Å": 3.15}}, "charge_e": 1.39, "volume_Å³": 13.9, "moment_μB": 0.0, "atoms_near": "B -0.68 -0.76 1.84; B -0.50 -1.69 -1.51; B 1.61 1.46 -0.90; B -1.91 1.06 -1.05; B 1.84 1.46 0.81; B -1.86 -0.58 -1.60; Ta 0.06 0.66 -2.55; B -1.42 0.67 2.37; Ta -2.72 -0.70 0.76; B 2.17 0.11 -1.93; B 0.60 -1.69 2.43; B 2.77 0.17 1.42; Ta 1.01 0.70 2.87; B 2.15 -1.29 2.00; B -0.77 2.33 2.10; B 0.41 -3.13 -0.90; B 0.67 2.85 -1.49; B 0.96 2.67 1.67; Ta -0.99 -2.97 1.11; B 3.15 -1.32 0.54; B 3.12 -1.28 -1.21"}, "moving_most_across_the_top": "the guest", "at_the_end": {"neighbours": {"B": {"count": 11, "shortest_Å": 2.28, "mean_Å": 2.45}, "Ta": {"count": 7, "shortest_Å": 2.96, "mean_Å": 3.25}}, "charge_e": 1.54, "volume_Å³": 12.7, "moment_μB": 0.0}, "jump_Å": 2.88, "neighbours_left_behind": 11, "other_atoms_that_moved_over_1_Å": [], "band": [[0.0, 0.0], [0.1, 0.05], [0.3, 0.27], [0.6, 0.82], [1.0, 1.59], [1.3, 2.03], [1.7, 2.19], [2.1, 1.88], [2.6, 0.54], [2.9, -0.22], [2.9, -0.31]], "moved_with_spin": false, "rise_in_the_cell's_pressure_from_start_to_top_GPa": 0.5, "estimated_change_at_a_relaxed_volume_eV": {"barrier": 0.01}}}, {"hop": 4, "cell": 3, "between_sites_of": "Ta", "barrier_eV": {"r²SCAN": 1.09, "PBEsol": 0.97, "RPBE": 1.02}, "end_over_start_eV": {"r²SCAN": -0.52, "PBEsol": -0.59, "RPBE": -0.48}, "vacancy's_formation_energy_with_no_guest_eV": {"r²SCAN": 2.67, "PBEsol": 2.96, "RPBE": 2.54}, "log10_of_the_hop's_rate_per_s": {"100 °C": {"r²SCAN": -1.8, "PBEsol": -0.2, "RPBE": -0.8, "spread": 1.6}, "400 °C": {"r²SCAN": 5.0, "PBEsol": 5.9, "RPBE": 5.5, "spread": 0.9}}, "in_r²SCAN": {"at_the_start": {"neighbours": {"B": {"count": 9, "shortest_Å": 2.23, "mean_Å": 2.33}, "Ta": {"count": 7, "shortest_Å": 3.11, "mean_Å": 3.32}}, "charge_e": 1.55, "volume_Å³": 12.6, "moment_μB": 0.0, "atoms_near": "B -1.21 0.57 1.79; B -0.64 -1.60 -1.46; B 2.14 -0.45 -0.61; B 0.35 1.22 1.93; B -1.40 -1.86 -0.03; B -1.84 0.87 -1.17; B 1.03 -1.00 -1.90; B -1.64 -1.04 1.41; B -0.63 1.97 -1.27; Ta 1.05 -2.89 -0.51; Ta -0.64 0.41 -3.04; Ta 2.61 0.00 1.75; Ta -1.88 2.48 0.69; B 1.36 -2.34 1.76; Ta -0.09 -0.91 3.20; B 3.24 1.09 -0.38; B 1.89 2.21 1.93; B 0.42 2.48 -2.45; B -3.37 0.99 -0.55"}, "at_the_top": {"neighbours": {"B": {"count": 10, "shortest_Å": 2.23, "mean_Å": 2.5}, "Ta": {"count": 6, "shortest_Å": 2.89, "mean_Å": 3.29}}, "charge_e": 1.54, "volume_Å³": 13.3, "moment_μB": 0.0, "atoms_near": "B -1.70 0.88 -1.14; B -0.51 -0.12 2.20; B 1.41 -1.79 -0.38; B 2.41 -0.29 -0.11; B -0.36 1.22 -2.09; B 0.94 0.90 2.18; B -2.45 -0.52 -0.68; B 0.13 -2.11 -1.52; B -1.52 -2.12 -0.88; B -2.00 -0.76 1.88; Ta 1.62 -0.34 -2.37; B 2.43 1.47 -0.99; Ta 1.77 -1.36 2.09; B 0.97 2.48 1.51; Ta -2.78 1.27 0.98; Ta -1.46 -0.74 -2.81; B -0.46 3.29 1.19"}, "moving_most_across_the_top": "the guest", "at_the_end": {"neighbours": {"B": {"count": 9, "shortest_Å": 2.29, "mean_Å": 2.41}, "Ta": {"count": 7, "shortest_Å": 3.0, "mean_Å": 3.17}}, "charge_e": 1.49, "volume_Å³": 12.7, "moment_μB": 0.0}, "jump_Å": 2.61, "neighbours_left_behind": 10, "other_atoms_that_moved_over_1_Å": [], "band": [[0.0, 0.0], [0.0, 0.01], [0.2, 0.3], [0.6, 0.95], [0.9, 1.14], [1.2, 1.01], [1.6, 1.17], [2.0, 0.54], [2.5, -0.21], [2.6, -0.37]], "moved_with_spin": false, "rise_in_the_cell's_pressure_from_start_to_top_GPa": -0.79, "estimated_change_at_a_relaxed_volume_eV": {"barrier": -0.04}}}], "run_times": ["r²SCAN relaxations and elastic bands in our DFT code, for a hop into a vacancy, 4 runs (119 atoms): 23 to 34 s each on one H200.", "searches for lower electronic states, and single points in r²SCAN, PBEsol and RPBE, in our DFT code, 7 runs (119 to 120 atoms): 27 to 85 s each on one H200.", "r²SCAN relaxation of an element's crystal in our DFT code (1 atoms): 11 s on 8 vCPUs (AMD EPYC).", "PBEsol relaxation of an element's crystal in our DFT code (1 atoms): 8 s on 8 vCPUs (AMD EPYC).", "RPBE relaxation of an element's crystal in our DFT code (1 atoms): 9 s on 8 vCPUs (AMD EPYC)."]}